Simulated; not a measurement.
{"series": "Core levels after adsorption of the carboxylic acids, RCOOH, on amorphous HfO₂ with 6.7 OH per nm²", "what_changes": "the group R", "about": "These values are gathered from the members' own records, and the series may have further members that aren't given here. A pair of members is compared in the methods that have both. The methods disagree on it if two put it in opposite orders, each by more than any stated margin, and it's otherwise too close to tell if one is within that margin. Signs are counted likewise. A percentage is null where the mean size is within the margin. Agreement between methods doesn't show that they're right.", "quantities": [{"quantity": "O 1s binding energy from the clean face's vacuum level, in eV", "methods_and_checks": ["Plane-wave PAW DFT in VASP 6.6.1, as the difference of total energies with and without a core hole, corrected on a surface for the hole's periodic images. Each functional takes the same structure, which r²SCAN+rVV10 in our DFT code relaxed, mostly from a learned potential's proposal. Each element's binding energies are tied to one measured line, so the functionals' agreement on their size shows little, and it's their changes between members that test them. The runs have a frozen core, and on our test molecules r²SCAN's 2p shifts of Al, Si, P and S were on average 6 to 7% larger than all-electron PySCF's, by up to 0.6 eV, and some metals' were off by as large a share or more. A small shift whose initial- and final-state parts nearly cancel can be off by a larger one. A member with unlike atoms of an element gives the sort that its note names. Unless the quantity names an element, that atom can be of another element from one member to the next, as the one that binds comes first. Outside metals each face has its own zero, its vacuum level, so a change of binding energy between faces includes that of their potentials, and spectra wouldn't show it as it stands. Members can differ in their site and coverage, and their own records have the known errors."], "members": [{"member": "HCOOH", "note": "1s of O in HCOOH, bonded to C, and to Hf of the surface; its own record has a doubt; its sort is unchecked against measurements. Its energy was slow to settle, probably as electrons drifted into a level that the hole pulls down, so every functional's value may include some or all of that transfer.", "r²SCAN": 537.6, "HSE06": 537.62, "PBEsol": 537.57}, {"member": "AcOH", "note": "1s of O in AcOH, bonded to C, and to Hf of the surface; its sort is unchecked against measurements", "r²SCAN": 537.33, "HSE06": 537.34, "PBEsol": 537.29}, {"member": "EtCOOH", "note": "1s of O in EtCOOH, bonded to C, and to Hf of the surface; its sort is unchecked against measurements", "r²SCAN": 537.32, "HSE06": 537.33, "PBEsol": 537.28}, {"member": "tBuCOOH", "note": "1s of O in tBuCOOH, bonded to C, and to Hf of the surface; its sort is unchecked against measurements", "r²SCAN": 537.09, "HSE06": 537.09, "PBEsol": 537.06}, {"member": "CF3COOH", "note": "1s of O in CF3COOH, bonded to H and C, and to Hf of the surface; its sort is unchecked against measurements", "r²SCAN": 537.62, "HSE06": 537.66, "PBEsol": 537.58}], "agreement": {"margin": 0.1, "all methods": {"on_each_member's_sign": {"agree": 5, "disagree": 0}, "on_each_pair's_order": {"agree": 8, "disagree": 0, "too_close_to_tell": 2}}, "HSE06 against r²SCAN": {"on_each_member's_sign": {"agree": 5, "disagree": 0}, "on_each_pair's_order": {"agree": 8, "disagree": 0, "too_close_to_tell": 2}, "mean_difference": 0.016, "mean_absolute_difference_as_percent_of_the_mean_size": 0.0, "mean_absolute_difference_in_changes_between_members_as_percent_of_their_mean_size": 6.7}, "PBEsol against r²SCAN": {"on_each_member's_sign": {"agree": 5, "disagree": 0}, "on_each_pair's_order": {"agree": 8, "disagree": 0, "too_close_to_tell": 2}, "mean_difference": -0.036, "mean_absolute_difference_as_percent_of_the_mean_size": 0.0, "mean_absolute_difference_in_changes_between_members_as_percent_of_their_mean_size": 2.2}}}, {"quantity": "shift of the named atom's line from the free molecule's, in eV", "methods_and_checks": ["Plane-wave PAW DFT in VASP 6.6.1, as the difference of total energies with and without a core hole, corrected on a surface for the hole's periodic images. Each functional takes the same structure, which r²SCAN+rVV10 in our DFT code relaxed, mostly from a learned potential's proposal. Each element's binding energies are tied to one measured line, so the functionals' agreement on their size shows little, and it's their changes between members that test them. The runs have a frozen core, and on our test molecules r²SCAN's 2p shifts of Al, Si, P and S were on average 6 to 7% larger than all-electron PySCF's, by up to 0.6 eV, and some metals' were off by as large a share or more. A small shift whose initial- and final-state parts nearly cancel can be off by a larger one. A member with unlike atoms of an element gives the sort that its note names. Unless the quantity names an element, that atom can be of another element from one member to the next, as the one that binds comes first. Outside metals each face has its own zero, its vacuum level, so a change of binding energy between faces includes that of their potentials, and spectra wouldn't show it as it stands. Members can differ in their site and coverage, and their own records have the known errors."], "members": [{"member": "HCOOH", "note": "1s of O in HCOOH, bonded to C, and to Hf of the surface; counted from free HCOOH's O bonded to C; its own record has a doubt; its sort is unchecked against measurements. Its energy was slow to settle, probably as electrons drifted into a level that the hole pulls down, so every functional's value may include some or all of that transfer.", "r²SCAN": -1.28, "HSE06": -1.26, "PBEsol": -1.39}, {"member": "AcOH", "note": "1s of O in AcOH, bonded to C, and to Hf of the surface; counted from free AcOH's O bonded to C; its sort is unchecked against measurements", "r²SCAN": -0.86, "HSE06": -0.86, "PBEsol": -0.97}, {"member": "EtCOOH", "note": "1s of O in EtCOOH, bonded to C, and to Hf of the surface; counted from free EtCOOH's O bonded to C; its sort is unchecked against measurements", "r²SCAN": -0.74, "HSE06": -0.73, "PBEsol": -0.85}, {"member": "tBuCOOH", "note": "1s of O in tBuCOOH, bonded to C, and to Hf of the surface; counted from free tBuCOOH's O bonded to C; its sort is unchecked against measurements", "r²SCAN": -0.75, "HSE06": -0.75, "PBEsol": -0.85}, {"member": "CF3COOH", "note": "1s of O in CF3COOH, bonded to H and C, and to Hf of the surface; counted from free CF3COOH's O bonded to H and C; its sort is unchecked against measurements", "r²SCAN": -3.75, "HSE06": -3.72, "PBEsol": -3.74}], "agreement": {"margin": 0.1, "all methods": {"on_each_member's_sign": {"agree": 5, "disagree": 0}, "on_each_pair's_order": {"agree": 9, "disagree": 0, "too_close_to_tell": 1}}, "HSE06 against r²SCAN": {"on_each_member's_sign": {"agree": 5, "disagree": 0}, "on_each_pair's_order": {"agree": 9, "disagree": 0, "too_close_to_tell": 1}, "mean_difference": 0.012, "mean_absolute_difference_as_percent_of_the_mean_size": 0.8, "mean_absolute_difference_in_changes_between_members_as_percent_of_their_mean_size": 1.2}, "PBEsol against r²SCAN": {"on_each_member's_sign": {"agree": 5, "disagree": 0}, "on_each_pair's_order": {"agree": 9, "disagree": 0, "too_close_to_tell": 1}, "mean_difference": -0.084, "mean_absolute_difference_as_percent_of_the_mean_size": 6.0, "mean_absolute_difference_in_changes_between_members_as_percent_of_their_mean_size": 3.8}}}, {"quantity": "C 1s binding energy from the clean face's vacuum level, in eV", "methods_and_checks": ["Plane-wave PAW DFT in VASP 6.6.1, as the difference of total energies with and without a core hole, corrected on a surface for the hole's periodic images. Each functional takes the same structure, which r²SCAN+rVV10 in our DFT code relaxed, mostly from a learned potential's proposal. Each element's binding energies are tied to one measured line, so the functionals' agreement on their size shows little, and it's their changes between members that test them. The runs have a frozen core, and on our test molecules r²SCAN's 2p shifts of Al, Si, P and S were on average 6 to 7% larger than all-electron PySCF's, by up to 0.6 eV, and some metals' were off by as large a share or more. A small shift whose initial- and final-state parts nearly cancel can be off by a larger one. A member with unlike atoms of an element gives the sort that its note names. Unless the quantity names an element, that atom can be of another element from one member to the next, as the one that binds comes first. Outside metals each face has its own zero, its vacuum level, so a change of binding energy between faces includes that of their potentials, and spectra wouldn't show it as it stands. Members can differ in their site and coverage, and their own records have the known errors."], "members": [{"member": "HCOOH", "note": "1s of C in HCOOH, bonded to H and 2 O; its own record has a doubt; its sort is unchecked against measurements. Its energy was slow to settle, probably as electrons drifted into a level that the hole pulls down, so every functional's value may include some or all of that transfer.", "r²SCAN": 293.67, "HSE06": 294.21, "PBEsol": 293.4}, {"member": "AcOH", "note": "1s of C in AcOH, bonded to 2 O and C; its own record has a doubt; its sort is unchecked against measurements. Its energy was slow to settle, probably as electrons drifted into a level that the hole pulls down, so every functional's value may include some or all of that transfer.", "r²SCAN": 293.88, "HSE06": 294.33, "PBEsol": 293.73}, {"member": "EtCOOH", "note": "1s of C in EtCOOH, bonded to 2 O and C; its own record has a doubt; its sort is unchecked against measurements. Its energy was slow to settle, probably as electrons drifted into a level that the hole pulls down, so every functional's value may include some or all of that transfer.", "HSE06": 294.2, "PBEsol": 293.59}, {"member": "tBuCOOH", "note": "1s of C in tBuCOOH, bonded to 2 O and C; its own record has a doubt; its sort is unchecked against measurements. Its energy was slow to settle, probably as electrons drifted into a level that the hole pulls down, so every functional's value may include some or all of that transfer.", "HSE06": 293.92, "PBEsol": 293.34}, {"member": "CF3COOH", "note": "1s of C in CF3COOH, bonded to 2 O and C, and to O of the surface; its sort is unchecked against measurements", "r²SCAN": 294.01, "HSE06": 294.26, "PBEsol": 293.87}]}, {"quantity": "shift from the substrate's own line, of a surface atom that the species has changed, in eV", "methods_and_checks": ["Plane-wave PAW DFT in VASP 6.6.1, as the difference of total energies with and without a core hole, corrected on a surface for the hole's periodic images. Each functional takes the same structure, which r²SCAN+rVV10 in our DFT code relaxed, mostly from a learned potential's proposal. Each element's binding energies are tied to one measured line, so the functionals' agreement on their size shows little, and it's their changes between members that test them. The runs have a frozen core, and on our test molecules r²SCAN's 2p shifts of Al, Si, P and S were on average 6 to 7% larger than all-electron PySCF's, by up to 0.6 eV, and some metals' were off by as large a share or more. A small shift whose initial- and final-state parts nearly cancel can be off by a larger one. A member with unlike atoms of an element gives the sort that its note names. Unless the quantity names an element, that atom can be of another element from one member to the next, as the one that binds comes first. Outside metals each face has its own zero, its vacuum level, so a change of binding energy between faces includes that of their potentials, and spectra wouldn't show it as it stands. Members can differ in their site and coverage, and their own records have the known errors."], "members": [{"member": "HCOOH", "note": "4f7/2 of surface Hf bonded to 6 O, and to O of the species; its sort is unchecked against measurements", "r²SCAN": 0.4, "HSE06": 0.43, "PBEsol": 0.38}, {"member": "AcOH", "note": "4f7/2 of surface Hf bonded to 6 O, and to O of the species; its sort is unchecked against measurements", "r²SCAN": 0.38, "HSE06": 0.41, "PBEsol": 0.36}, {"member": "EtCOOH", "note": "4f7/2 of surface Hf bonded to 6 O, and to O of the species; its sort is unchecked against measurements", "r²SCAN": 0.39, "HSE06": 0.41, "PBEsol": 0.36}, {"member": "tBuCOOH", "note": "4f7/2 of surface Hf bonded to 6 O, and to O of the species; its sort is unchecked against measurements", "r²SCAN": 0.34, "HSE06": 0.36, "PBEsol": 0.31}, {"member": "CF3COOH", "note": "4f7/2 of surface Hf bonded to 5 O, and to O of the species; its sort is unchecked against measurements", "r²SCAN": 0.29, "HSE06": 0.32, "PBEsol": 0.27}], "agreement": {"margin": 0.1, "all methods": {"on_each_member's_sign": {"agree": 5, "disagree": 0}, "on_each_pair's_order": {"agree": 1, "disagree": 0, "too_close_to_tell": 9}}, "HSE06 against r²SCAN": {"on_each_member's_sign": {"agree": 5, "disagree": 0}, "on_each_pair's_order": {"agree": 1, "disagree": 0, "too_close_to_tell": 9}, "mean_difference": 0.026, "mean_absolute_difference_as_percent_of_the_mean_size": 7.2, "mean_absolute_difference_in_changes_between_members_as_percent_of_their_mean_size": null}, "PBEsol against r²SCAN": {"on_each_member's_sign": {"agree": 5, "disagree": 0}, "on_each_pair's_order": {"agree": 1, "disagree": 0, "too_close_to_tell": 9}, "mean_difference": -0.024, "mean_absolute_difference_as_percent_of_the_mean_size": 6.7, "mean_absolute_difference_in_changes_between_members_as_percent_of_their_mean_size": null}}}]}